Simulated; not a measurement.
{"formula": "MnSO4·5H2O", "space_group": "P-1", "property": "orbital make-up of the electronic states", "method": {"name": "r²SCAN+U+rVV10 (U = 1.7 eV on Mn), with Löwdin's projections of the states", "program": "our DFT code", "known_error": "In our tests on eleven compounds of Cr to Ni, VASP's U, which acts on other orbitals than our DFT code's, gave the d states 1 to 9 points more of the valence edge, in one made the lowest empty state another band's, and moved the d states' centre up by up to 0.4 eV and the anion's p down by up to 0.6 in the five where those were compared, while another choice of orbitals often changes a share by 10 to 60% of itself."}, "notes": ["Our DFT code projects the states on free atoms' orbitals, made orthogonal by Löwdin's method, and our own script averages over energy, so counts and shares are approximate.", "A shell's centre is the mean energy of the middle 80% of its filled states, over all its element's atoms, and its marks are the means around their 10% and 90% points. Its count includes its share of the bonds, so a formally empty shell has one too.", "What a shell has below the lowest energy that is counted, as in the 2s bands of N, O and F, is left out, so its count can be short.", "Energies are from the valence-band top, and states are counted down to −12 eV. A shell may have gaps between its marks, so its centre is a mean and needn't be a level. Weight in a distant band can pull a mark far out, and the centre too.", "The U lowers the filled states of the shell that it acts on and raises the empty ones, so these figures depend on its size.", "The shares of the highest filled and the lowest empty state are means over any states that are degenerate with them. Those within 0.3 eV can differ, since a flatter band nearby can outweigh that state.", "The remaining notes are on the crystal's structure and ground state.", "In our tests on oxides of divalent Mn or Ni, the gap in r²SCAN with a U was mostly too narrow, by up to 1.8 eV.", "r²SCAN+U+rVV10 can choose the wrong magnetic order, or give one to a crystal that really has none."], "caution": "Some of these results are doubtful; see the notes after them.", "values": {"filled_shells": {"Mn 3d": {"electrons_per_atom": 5.2, "centre_eV": -2.09, "lower_mark_eV": -5.2, "upper_mark_eV": -0.4}, "H 1s": {"electrons_per_atom": 0.4, "centre_eV": -8.35, "lower_mark_eV": -9.4, "upper_mark_eV": -5.7}, "S 3p": {"electrons_per_atom": 1.2, "centre_eV": -7.56, "lower_mark_eV": -8.9, "upper_mark_eV": -5.2}, "O 2p": {"electrons_per_atom": 5.0, "centre_eV": -4.85, "lower_mark_eV": -8.8, "upper_mark_eV": -2.1}}, "shares_within_0.3_eV_of_the_valence_band_top_percent": {"Mn 3d": 62, "O 2p": 32, "H 1s": 1, "the rest": 5}, "shares_within_0.3_eV_of_the_conduction_band_bottom_percent": {"H 1s": 40, "O 2p": 3, "the rest": 57}, "shares_of_the_highest_filled_state_percent": {"Mn 3d": 60, "O 2p": 35, "the rest": 4}, "shares_of_the_lowest_empty_state_percent": {"H 1s": 40, "O 2p": 1, "the rest": 59}, "other_spins_edge_below_the_valence_band_top_eV": 1.85, "other_spins_edge_above_the_conduction_band_bottom_eV": 0.23, "top_and_bottom_have_opposite_spins": false}, "structure": {"cell": {"a": 6.11, "b": 6.227, "c": 10.504, "alpha": 75.79, "beta": 82.08, "gamma": 70.4}, "sites": [["Mn", "1a", 0, 0, 0], ["Mn", "1g", 0, 0.5, 0.5], ["H", "2i", 0.0956, 0.33, 0.1046], ["H", "2i", 0.1365, 0.1398, 0.7097], ["H", "2i", 0.1774, 0.6201, 0.8754], ["H", "2i", 0.2236, 0.8036, 0.5139], ["H", "2i", 0.2551, 0.9317, 0.2964], ["H", "2i", 0.2672, 0.6126, 0.6466], ["H", "2i", 0.28, 0.12, 0.3625], ["H", "2i", 0.3693, 0.1408, 0.628], ["H", "2i", 0.3769, 0.1649, 0.8685], ["H", "2i", 0.4543, 0.8879, 0.8882], ["S", "2i", 0.3482, 0.531, 0.2122], ["O", "2i", 0.0313, 0.7295, 0.902], ["O", "2i", 0.156, 0.6969, 0.5791], ["O", "2i", 0.1758, 0.7679, 0.1776], ["O", "2i", 0.2011, 0.1771, 0.6206], ["O", "2i", 0.291, 0.4207, 0.3492], ["O", "2i", 0.324, 0.0278, 0.8981], ["O", "2i", 0.3308, 0.9526, 0.366], ["O", "2i", 0.3443, 0.3864, 0.1211], ["O", "2i", 0.4169, 0.4434, 0.7952]], "relaxed_in": "r²SCAN+U+rVV10 (U = 1.7 eV on Mn)", "starting_structure": "a measured one from the Crystallography Open Database"}, "ground_state": {"method": "r²SCAN+U+rVV10", "program": "our DFT code", "energy_above_hull_meV_per_atom": 0, "magnetic_order": "ferromagnetic", "kind_of_order_is_decided_in_this_method": false}, "notes_on_the_results": {"notes": ["The rest of the states lies in shells that aren't named, such as most elements' outer s, or in no orbital, as between the atoms. At the conduction-band bottom it is so large that the named shells are a poor description. Most metals' empty p shells aren't projected on, so their neighbours' counts and shares take in part of that weight.", "The remaining notes are on the crystal's structure and ground state.", "The magnetic order is undecided, since the lowest states are too close to rank with confidence.", "The gap depends on the order: in r²SCAN+U+rVV10 and on the same k-points, another state, with opposed spins and no net moment, has a gap that is 0.18 eV wider."]}, "run_times": {"this_property": ["Our DFT code, r²SCAN+U+rVV10 single point with density of states (42 atoms, 75 k-points, 600-point k-mesh for the density of states, spin-polarised): 3.3 min on 16 vCPUs (AMD EPYC)."]}}